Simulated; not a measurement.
{"formula": "NaPmS2", "space_group": "R-3m", "property": "orbital make-up of the electronic states", "method": {"name": "r²SCAN, with Löwdin's projections of the states", "program": "our DFT code", "known_error": "In our tests on 61 crystals, our DFT code and VASP agreed within 0.05 eV on a centre and 1 point on a share nine times in ten, but another choice of orbitals often changes a share by 10 to 60% of itself, and typically moves a centre by 0.1 eV, or by 0.3 for an early metal's d and 0.7 for a metal's p."}, "notes": ["Our DFT code projects the states on free atoms' orbitals, made orthogonal by Löwdin's method, and our own script averages over energy, so counts and shares are approximate.", "A shell's centre is the mean energy of the middle 80% of its filled states, over all its element's atoms, and its marks are the means around their 10% and 90% points. Its count includes its share of the bonds, so a formally empty shell has one too.", "Energies are from the valence-band top, and states are counted down to −17 eV. A shell may have gaps between its marks, so its centre is a mean and needn't be a level. Weight in a distant band can pull a mark far out, and the centre too.", "The shares of the highest filled and the lowest empty state are means over any states that are degenerate with them. Those within 0.3 eV can differ, since a flatter band nearby can outweigh that state.", "The rest of the states lies in shells that aren't named, such as most elements' outer s, or in no orbital, as between the atoms. Most metals' empty p shells aren't projected on, so their neighbours' counts and shares take in part of that weight.", "The d shell of Pm is wide enough to take in part of the neighbours' states, so its weight in the filled states can be too high.", "The remaining notes are on the crystal's structure and ground state.", "Pm is calculated as trivalent, with its 4f electrons held in the core, so their moment and levels are left out. Its PAW file is pslibrary's, regenerated with an added f projector that was set by agreement with VASP.", "The gap in r²SCAN is usually too narrow, but the 4f levels that are left out, above all Pr's and Tb's, can really lie inside a wide gap, and make the real one narrower still."], "caution": "The crystal's structure or ground state is in some doubt; see the notes after the results.", "structure": {"cell": {"a": 4.092, "c": 19.912}, "sites": [["Na", "3a", 0, 0, 0], ["Pm", "3b", 0, 0, 0.5], ["S", "6c", 0, 0, 0.2447]], "relaxed_in": "r²SCAN", "starting_structure": "a calculated one from the Alexandria database"}, "values": {"filled_shells": {"Pm 5d": {"electrons_per_atom": 1.8, "centre_eV": null, "lower_mark_eV": null, "upper_mark_eV": -1.0}, "S 3p": {"electrons_per_atom": 4.9, "centre_eV": -1.34, "lower_mark_eV": -2.4, "upper_mark_eV": -0.4}}, "shares_within_0.3_eV_of_the_valence_band_top_percent": {"S 3p": 96, "Pm 5d": 2, "the rest": 2}, "shares_within_0.3_eV_of_the_conduction_band_bottom_percent": {"Pm 5d": 80, "S 3p": 10, "the rest": 10}, "shares_of_the_highest_filled_state_percent": {"S 3p": 99, "the rest": 1}, "shares_of_the_lowest_empty_state_percent": {"Pm 5d": 81, "S 3p": 8, "the rest": 10}}, "ground_state": {"method": "r²SCAN", "program": "our DFT code", "energy_above_hull_meV_per_atom": 0, "magnetic_order_without_4f_moments": "none"}, "notes_on_the_results": {"notes": ["Part of Pm 5d lies far down, among the s bands, which pull its lower mark down to −10.5 eV, and can pull its centre too, which comes out at −2.59 eV, so neither is given as a value.", "The remaining notes are on the crystal's structure and ground state.", "Learned potentials relaxed some other structures of this formula and put them higher, and DFT didn't calculate them, so one may still be lower."]}, "run_times": {"this_property": ["Our DFT code, r²SCAN single point with density of states (4 atoms, 7×7×7 k-mesh, 16×16×16 k-mesh for the density of states): 24 s on 4 vCPUs (Intel Xeon)."]}}